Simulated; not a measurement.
{"material": "amorphous Hf₄₀La₂₅Ta₂₃Sr₁₂ oxide", "nominal_atomic_percent": {"Hf": 13.94, "La": 8.71, "O": 65.16, "Sr": 4.18, "Ta": 8.01}, "how_its_cells_were_made": "The learned potential PET-MAD-S 1.6 cooled 6 melts of about 100 atoms (starting temperature 4300 to 4500 K) at 94 to 99 K/ps, with its pressure corrected to DFT's, to 45% of their starting temperature, and then to 300 K in a few ps. VASP, in r²SCAN+rVV10 without spin, then relaxed each glass's atoms and volume at 0 K. Springs kept the hot anions from pairing. So fast a quench leaves more disorder than a real glass has, and the composition may really crystallise or unmix.", "cell": "Number 3 of 6. One cell's values scatter about the glass's.", "atoms_in_the_cell": {"Hf": 14, "La": 8, "O": 64, "Sr": 4, "Ta": 8}, "structure": {"method": "A learned potential's quench, last relaxed in r²SCAN+rVV10 by our DFT code.", "cubic_cell_side_angstrom": 11.124, "positions_angstrom": {"Hf": [[9.2, 2.12, 4.37], [0.35, 1.75, 7.66], [10.33, 3.35, 10.61], [5.45, 10.77, 10.28], [3.51, 3.03, 5.24], [0.29, 6.61, 7.9], [6.51, 3.9, 6.03], [6.36, 0.7, 5.2], [4.0, 1.79, 8.13], [8.68, 4.61, 2.42], [0.33, 4.23, 5.14], [2.25, 2.53, 11.07], [4.42, 1.4, 2.59], [1.03, 1.41, 2.74]], "La": [[7.98, 1.3, 8.56], [7.66, 0.74, 1.5], [9.7, 6.68, 10.82], [2.21, 5.47, 2.7], [3.29, 10.22, 5.21], [2.56, 5.9, 10.14], [3.84, 6.54, 6.32], [6.15, 3.9, 10.46]], "O": [[8.16, 8.29, 6.48], [8.94, 6.82, 2.34], [4.75, 3.33, 6.96], [7.16, 3.65, 8.21], [1.05, 9.89, 4.94], [10.06, 0.39, 8.13], [2.82, 1.34, 1.4], [6.92, 4.86, 1.46], [7.88, 9.51, 2.16], [0.95, 3.32, 3.43], [4.64, 6.01, 2.47], [2.19, 6.04, 7.81], [5.37, 8.72, 5.42], [5.82, 7.18, 7.75], [10.51, 5.05, 6.82], [9.37, 6.59, 8.48], [10.19, 8.84, 0.57], [4.9, 8.75, 10.91], [8.63, 2.63, 2.48], [0.85, 2.2, 9.6], [5.34, 0.17, 1.1], [2.2, 4.32, 0.66], [10.11, 4.69, 1.02], [10.58, 0.88, 3.79], [5.65, 2.77, 1.68], [3.13, 9.53, 2.44], [5.5, 2.44, 4.44], [5.7, 1.52, 9.34], [9.6, 4.21, 4.24], [5.21, 10.99, 3.75], [7.42, 10.93, 10.47], [3.62, 3.12, 9.72], [3.72, 3.54, 3.11], [4.97, 5.92, 10.02], [8.58, 4.62, 10.04], [7.42, 7.34, 10.52], [3.3, 8.81, 7.54], [9.89, 3.09, 8.42], [0.91, 8.24, 8.99], [0.61, 10.67, 1.79], [9.83, 8.71, 4.2], [4.62, 0.7, 6.45], [2.08, 7.29, 0.81], [3.61, 0.0, 9.19], [8.98, 1.93, 10.78], [7.21, 10.74, 6.72], [0.36, 2.19, 0.9], [4.93, 4.86, 4.99], [2.8, 1.29, 4.07], [0.52, 8.15, 2.62], [1.35, 10.93, 7.66], [2.3, 2.25, 6.95], [7.78, 5.31, 6.6], [2.61, 7.67, 4.66], [7.7, 2.25, 5.94], [6.07, 9.41, 8.76], [11.08, 7.8, 6.31], [1.89, 9.92, 10.69], [7.15, 4.66, 4.01], [2.34, 4.63, 5.33], [10.72, 2.4, 5.91], [0.33, 6.1, 4.27], [0.23, 5.29, 9.68], [7.94, 0.54, 4.0]], "Sr": [[9.01, 6.56, 5.09], [10.66, 11.03, 10.66], [5.42, 8.75, 2.32], [9.83, 10.13, 6.1]], "Ta": [[5.52, 4.45, 2.94], [6.52, 8.87, 6.9], [8.87, 4.74, 8.1], [0.76, 8.08, 4.57], [2.2, 9.7, 8.73], [9.48, 8.6, 2.34], [5.85, 7.61, 9.71], [1.73, 9.15, 1.35]]}}, "density": {"method": "The volume that VASP's r²SCAN+rVV10 gave after the learned potential's quench.", "known_error": "It was 4% from the measured density (root mean square) in 45 oxide glasses and dense films.", "g_per_cm3": 7.76}, "thermal_conductivity": {"method": "Calculated by the harmonic theory of Allen and Feldman, in r²SCAN+rVV10 without spin, by our plane-wave PAW DFT code. That relaxed the cell's atoms again at its volume, to 0.003 eV/Å, and found its force constants by perturbation theory, at 500 eV and Γ. They were interpolated to 4×4×4 wavevectors, with the long-ranged forces of the Born charges. A mode's diffusivity sums its couplings to the others by the heat flux, and we gave that sum's delta function a Gaussian's standard deviation of 1 meV, which is four spacings of the lower half of the modes. The modes have Bose–Einstein statistics, and the structure is frozen at every temperature. Anharmonicity, the long free paths of sound waves, any electrons' heat and a film's interfaces are left out.", "known_error": "It usually reads low, and it failed its check on films. For about 55 bulk oxide glasses at room temperature, it gave a median 0.8 of the measured value, and 0.65 to 1.1 for eight in ten. About a quarter of those were measured as diffusivities, which we multiplied by our own heat capacities. For 19 oxide and nitride films the median was 0.8 too, but that range was 0.5 to 1.6, and it predicted the changes between one laboratory's films no better than assuming none. In–Zn and In–Ga–Zn oxides read 0.45 to 0.75, and no oxide of Hf or Zr could be checked. Other temperatures are nearly unchecked, and the cold values can be much lower still, as Si₃N₄'s was at 100 K.", "at_300_k_w_per_m_k": 0.708, "along_x_y_and_z_at_300_k_w_per_m_k": [0.705, 0.657, 0.763], "by_temperature_w_per_m_k": {"100 K": 0.38, "150 K": 0.503, "200 K": 0.594, "250 K": 0.661, "300 K": 0.708, "400 K": 0.768, "500 K": 0.801, "600 K": 0.821}}, "dielectric_response": {"method": "Perturbation theory in r²SCAN+rVV10 by our DFT code, on a shifted 2×2×2 mesh, with the ions' part from the harmonic modes at Γ. One soft mode can dominate that part in a cell.", "known_error": "These weren't themselves checked against measurements. In 356 oxide cells both constants were a median 2% above those of a method in VASP, whose static constant erred by about 25% against measured oxides. That one was 1.6 to 1.8 times too high for five of nine films with much La or Zr, and only 0.4 to 0.6 of the four highest measured constants, those of Nb₂O₅, SrTa₂O₆, LaLuO₃ and a bismuth borate.", "electronic_dielectric_constant": 4.11, "static_dielectric_constant": 20.9, "mean_born_charges_e": {"Hf": 4.92, "La": 4.24, "O": -2.42, "Sr": 2.72, "Ta": 5.19}}, "run_times": ["r²SCAN+rVV10 relaxation, perturbation theory with a field and Allen–Feldman sums in our DFT code (98 atoms): 707 s on 16 vCPUs (AMD EPYC)."]}